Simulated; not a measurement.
{"formula": "C24H38N2O4", "space_group": "P-1", "property": "orbital make-up of the electronic states", "method": {"name": "r²SCAN+rVV10, with Löwdin's projections of the states", "program": "our DFT code", "known_error": "In our tests on 61 crystals, our DFT code and VASP agreed within 0.05 eV on a centre and 1 point on a share nine times in ten, but another choice of orbitals often changes a share by 10 to 60% of itself, and typically moves a centre by 0.1 eV, or by 0.3 for an early metal's d and 0.7 for a metal's p."}, "notes": ["Our DFT code projects the states on free atoms' orbitals, made orthogonal by Löwdin's method, and our own script averages over energy, so counts and shares are approximate.", "A shell's centre is the mean energy of the middle 80% of its filled states, over all its element's atoms, and its marks are the means around their 10% and 90% points. Its count includes its share of the bonds, so a formally empty shell has one too.", "What a shell has below the lowest energy that is counted, as in the 2s bands of N, O and F, is left out, so its count can be short.", "Energies are from the valence-band top, and states are counted down to −12 eV. A shell may have gaps between its marks, so its centre is a mean and needn't be a level. Weight in a distant band can pull a mark far out, and the centre too.", "The shares of the highest filled and the lowest empty state are means over any states that are degenerate with them. Those within 0.3 eV can differ, since a flatter band nearby can outweigh that state.", "The rest of the states lies in shells that aren't named, such as most elements' outer s, or in no orbital, as between the atoms.", "The remaining notes are on the crystal's structure and ground state.", "In a crystal of molecules, the gap in r²SCAN+rVV10 was typically 35 to 45% narrower than by G₀W₀ in our tests."], "structure": {"cell": {"a": 7.524, "b": 8.455, "c": 9.784, "alpha": 68.99, "beta": 85.61, "gamma": 74.7}, "sites": [["C", "2i", 0.0239, 0.0616, 0.4341], ["C", "2i", 0.0892, 0.879, 0.6919], ["C", "2i", 0.1836, 0.1197, 0.4344], ["C", "2i", 0.1733, 0.4463, 0.6883], ["C", "2i", 0.1654, 0.2969, 0.9612], ["C", "2i", 0.2417, 0.9405, 0.6904], ["C", "2i", 0.2306, 0.7836, 0.252], ["C", "2i", 0.2877, 0.0633, 0.5598], ["C", "2i", 0.2679, 0.3989, 0.8345], ["C", "2i", 0.3605, 0.8781, 0.8259], ["C", "2i", 0.3999, 0.4683, 0.3006], ["C", "2i", 0.4161, 0.6493, 0.2837], ["H", "2i", 0.0545, 0.7854, 0.7925], ["H", "2i", 0.0294, 0.5149, 0.6928], ["H", "2i", 0.0246, 0.3745, 0.9631], ["H", "2i", 0.1397, 0.75, 0.3445], ["H", "2i", 0.1764, 0.3287, 0.6646], ["H", "2i", 0.158, 0.1749, 0.9493], ["H", "2i", 0.1656, 0.7865, 0.1547], ["H", "2i", 0.2235, 0.2081, 0.3328], ["H", "2i", 0.235, 0.5335, 0.5979], ["H", "2i", 0.2354, 0.2623, 0.0655], ["H", "2i", 0.2473, 0.9137, 0.234], ["H", "2i", 0.2801, 0.5168, 0.8514], ["H", "2i", 0.3003, 0.4308, 0.3853], ["H", "2i", 0.3512, 0.4694, 0.1977], ["H", "2i", 0.4096, 0.108, 0.5613], ["H", "2i", 0.455, 0.1633, 0.8456], ["H", "2i", 0.478, 0.6464, 0.3825], ["H", "2i", 0.4722, 0.7276, 0.0625], ["H", "2i", 0.4698, 0.6316, 0.6683], ["O", "2i", 0.3431, 0.7408, 0.9282], ["O", "2i", 0.4713, 0.9658, 0.8281], ["N", "2i", 0.4606, 0.2874, 0.84]], "relaxed_in": "r²SCAN+rVV10", "starting_structure": "a measured one from the Crystallography Open Database"}, "values": {"filled_shells": {"C 2p": {"electrons_per_atom": 2.9, "centre_eV": -4.69, "lower_mark_eV": -8.5, "upper_mark_eV": -1.9}, "H 1s": {"electrons_per_atom": 0.6, "centre_eV": -5.03, "lower_mark_eV": -9.4, "upper_mark_eV": -2.9}, "O 2p": {"electrons_per_atom": 4.7, "centre_eV": -2.42, "lower_mark_eV": -6.3, "upper_mark_eV": -0.3}, "N 2p": {"electrons_per_atom": 3.7, "centre_eV": -6.8, "lower_mark_eV": -9.9, "upper_mark_eV": -2.8}}, "shares_within_0.3_eV_of_the_valence_band_top_percent": {"O 2p": 50, "C 2p": 48, "N 2p": 1, "the rest": 1}, "shares_within_0.3_eV_of_the_conduction_band_bottom_percent": {"C 2p": 85, "O 2p": 11, "H 1s": 1, "the rest": 4}, "shares_of_the_highest_filled_state_percent": {"C 2p": 93, "O 2p": 5, "the rest": 1}, "shares_of_the_lowest_empty_state_percent": {"C 2p": 85, "O 2p": 10, "H 1s": 1, "the rest": 4}}, "ground_state": {"method": "r²SCAN+rVV10", "program": "our DFT code", "energy_above_hull_meV_per_atom": 86, "magnetic_order": "none"}, "notes_on_the_results": {"notes": ["The remaining notes are on the crystal's structure and ground state.", "Its volume ends 8% smaller than in the measured structure from which it began. The calculation leaves out thermal and zero-point expansion."]}, "run_times": {"this_property": ["Our DFT code, r²SCAN+rVV10 single point with density of states (68 atoms, 48 k-points, 384-point k-mesh for the density of states): 1.9 min on 16 vCPUs (AMD EPYC)."]}}